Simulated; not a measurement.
{"formula": "MnPdPt2", "space_group": "P4/mmm", "property": "Bader charges", "method": {"name": "r²SCAN, with Bader's analysis of the density", "program": "our DFT code", "known_error": "In our tests on over 100 crystals, our DFT code's and VASP's mean charges of an element differed by 0.01 e in the median, and by about 0.3 e at most, in perchlorates, where our DFT code's match a calculation with all the electrons."}, "notes": ["A Bader charge is not an oxidation state: in a salt it's usually smaller, and in an alloy it also counts how the atoms share the space.", "Our own script averages the atoms' charges, and gives any maximum of the density on a bond between two like atoms of a non-metal or metalloid to those atoms.", "Electrons between the atoms, as in an electride, count as an atom's unless the density has a maximum there.", "The values leave out spin–orbit coupling.", "The remaining notes are on the crystal's structure and ground state.", "r²SCAN can give a metal moments that are too large, or that the real one lacks, and can choose the wrong order."], "structure": {"cell": {"a": 3.899, "c": 3.918}, "sites": [["Mn", "1a", 0, 0, 0], ["Pd", "1c", 0.5, 0.5, 0], ["Pt", "2e", 0, 0.5, 0.5]], "relaxed_in": "r²SCAN", "starting_structure": "a calculated one from the Alexandria database"}, "values": {"mean_charges_e": {"Mn": 1.08, "Pd": -0.11, "Pt": -0.48}, "mean_basin_volumes_Å3": {"Mn": 9.9, "Pd": 14.8, "Pt": 17.4}}, "ground_state": {"method": "r²SCAN", "program": "our DFT code", "energy_above_hull_meV_per_atom": 0, "magnetic_order": "ferromagnetic"}, "run_times": {"this_property": ["Our DFT code, r²SCAN single point with Bader charges (4 atoms, 3,456 k-points, spin-polarised): 83 s on 4 vCPUs (AMD EPYC)."]}}